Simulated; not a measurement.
{"formula": "NdAl3Br12", "space_group": "P3_121", "property": "lattice thermal conductivity", "of": {"temperature_K": 300}, "method": {"name": "the phonons' Boltzmann equation by relaxation times, with three-phonon and isotope scattering, and wave-like tunnelling between branches, on forces from r²SCAN+rVV10", "program": "Our DFT code and phono3py 4.13, with our own scripts for the force constants", "known_error": "In our tests near 300 K, some in PBEsol, crystals that were too anharmonic for this method or had imaginary modes came out at 0.3 to 4 times the measured value."}, "notes": ["The crystal is taken as perfectly ordered, and any mixing of its elements on one kind of site, as in a solid solution, would usually lower the conductivity, and greatly if their masses differ widely.", "Our tests of these vibrations against measurement had no crystal with a partly filled 4f shell in the core.", "The remaining notes are on the crystal's structure and ground state.", "Nd is calculated as trivalent, with its 4f electrons held in the core, so their moment and levels are left out. Its PAW file is pslibrary's, regenerated with an added f projector that was set by agreement with VASP.", "The gap in r²SCAN+rVV10 is usually too narrow, but the 4f levels that are left out, above all Pr's and Tb's, can really lie inside a wide gap, and make the real one narrower still."], "caution": "Some of these results are doubtful; see the notes after them.", "values": {"conductivity_W_per_m_K": null}, "structure": {"cell": {"a": 10.277, "c": 18.317}, "sites": [["Nd", "3a", 0.274, 0, "1/3"], ["Al", "3b", 0.8944, 0, "5/6"], ["Al", "6c", 0.3108, 0.6795, 0.6085], ["Br", "6c", 0.0302, 0.7834, 0.0632], ["Br", "6c", 0.075, 0.8739, 0.4702], ["Br", "6c", 0.0783, 0.5039, 0.5527], ["Br", "6c", 0.1171, 0.417, 0.9796], ["Br", "6c", 0.2123, 0.4971, 0.2024], ["Br", "6c", 0.2366, 0.7009, 0.3778]], "relaxed_in": "r²SCAN+rVV10", "starting_structure": "a calculated one from the Materials Project"}, "ground_state": {"method": "r²SCAN+rVV10", "program": "our DFT code", "energy_above_hull_meV_per_atom": 11, "magnetic_order_without_4f_moments": "none"}, "notes_on_the_results": {"notes": ["The conductivity isn't settled, since the fitted force constants give imaginary phonons, among them one of 4i cm⁻¹ at Γ, with 91% of its kinetic energy on Br (36% on Br4 and 29% on Br5), which may be the fit's error or a real instability.", "With the imaginary modes simply left out, phono3py gives 0.17 W/(m K) at 300 K, as a mean over directions, with principal values from 0.16 to 0.20. That is by relaxation times and tunnelling, and without four-phonon scattering. It may be far off, and counts as no value. In our test in DFT, five real crystals with modes of up to 110i cm⁻¹ came out at 0.3 to 1.9 times their measured conductivities.", "The 4f levels that are held in the core, which scatter phonons in a real crystal, are left out. An element's sites are numbered in the order in which the structure lists them.", "Its harmonic spectrum, by frozen waves, leaves it unsettled whether any mode is imaginary. The lowest came out at 1i cm⁻¹ at Γ."]}, "run_times": {"this_property": ["Drawing of randomly displaced supercells: 5 s on 4 vCPUs (Intel Xeon).", "Our DFT code, r²SCAN+rVV10 single point, 48 runs: from 13 s (144 atoms, 1 k-point) to 4.3 min (240 atoms, 2 k-points) on 16 vCPUs, summing to 65 min.", "Our DFT code, r²SCAN DFPT permittivity and Born charges with their ground state (48 atoms, 9 k-points, 16-point k-mesh for the field's response in a reduced basis): 15 min on 16 vCPUs (Intel Xeon).", "phono3py, harmonic phonons, after a fit of force constants to given forces (48 atoms, 75 q-points): 6.0 min on 16 vCPUs (AMD EPYC).", "phono3py, phonon Boltzmann transport by relaxation times with three-phonon scattering, after a fit of force constants to given forces (48 atoms, 75 q-points): 7.0 min on 16 vCPUs (AMD EPYC).", "Together these used 25 vCPU-hours."]}}